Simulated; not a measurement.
{"material": "amorphous Al₀.₇Si₀.₃N₁.₁ on GaN", "family": "amorphous insulators on GaN and silicon carbide", "design": {"channel": "GaN", "host": "Al", "guest": "Si", "share": 0.3, "nitrogen": 1}, "what": "one cell of amorphous Al₀.₇Si₀.₃N₁.₁", "formula": "Al49N77Si21", "method": "Quenched from the melt with the learned potential PET-MAD, which also gave the vibrations, and relaxed with its cell in r²SCAN (our DFT code). The gap with vibrations is from one snapshot, so its difference from the gap at rest is noisy. A gap is at Γ. It passes over one filled level for every 20 anions, and up to as many empty ones that are spread over fewer than ten atoms. The number of empty levels that are passed over is 0 in r²SCAN, 0 in HSE06, and in dielectric-dependent PBE0 0 at rest and 1 in the snapshot. So those four gaps may not all end on the same level. With no empty level passed over in each, and the same filled ones, the gaps would be 2.76, 3.55, 4.16 and 3.81 eV. Our DFT code is version 0.2.0, and VASP is version 6.6.1, in our patched build r10. PET-MAD gives forces in two ways, as the gradient of its energy and by a quicker direct prediction, which needn't agree with it. This cell was quenched with the gradient, and the glasses in the method's own check against measurements with the direct forces. The optical permittivity is from r²SCAN in VASP.", "check_against_measurements": {"summary": "Barriers for holes were compared with 18 photoemission values from three groups, mostly of simple oxides on GaN. A change of insulator within one group's values was 0.63 eV off, against 1.03 eV for predicting no change, but among the metal oxides alone it was hardly better than predicting no change. Barriers for electrons failed the same check (1.6 eV off, no better than no change), and oxynitrides, the interface's own dipole and the other properties are unchecked.", "properties": {"barrier for holes": {"bar": "missed, with an error in a change of 0.63 eV, where 0.5 was allowed and predicting no change gives 1.03", "least_change_taken_as_resolved": "0.65 eV"}}, "failed": {"barrier for electrons": "an error in a change of 1.63 eV, against a bar of 0.50 and 1.60 for predicting no change"}}, "known_limit": "Against 12 measured cases on GaN and SiC, ten of this method's conduction edges were within about 0.8 eV, as often high as low. MgO's was about 3 eV too low, and that of an oxide of Al and Ti 1.5 eV too high. So a change in the barrier for electrons between insulators was no better than predicting none.", "caveats": ["By our own rule, a cell is partly crystallised if its cations' strongest Bragg peak is over half a perfect crystal's. Glassy ones have 0.15 to 0.4 of it, and some lie between.", "The hybrid's gaps of these glasses can miss those of real films by about 2 eV either way. Silica's is 9.9 eV against a measured 8.9 (Afanas'ev and Stesmans, 2000), and MgO's barriers on GaN are 2.3 eV for holes and 0.1 for electrons, against a measured 1.2 and 2.8 (Supardan and colleagues, 2019)."], "quench_ps": 13.8, "partly_crystallised": false, "density_g_cm3": 2.957, "optical_permittivity_zz": 4.275, "gap_ev": {"r2scan": 2.76, "hse06": 3.554, "dielectric_dependent_pbe0": 4.163, "dielectric_dependent_pbe0_with_vibrations": null}, "cations": {"Al": {"anions_around": 4.0, "median_bond_angstrom": 1.891}, "Si": {"anions_around": 3.857, "median_bond_angstrom": 1.731}}, "largest_force_left_ev_angstrom": 0.038, "structure_from_learned_potential": {"lattice_angstrom": [[11.907, 0.0, 0.0], [0.0, 11.907, 0.0], [0.0, 0.0, 11.907]], "sites_fractional": [["N", 0.7984, 0.4706, 0.618], ["N", 0.5738, 0.5452, 0.8111], ["Al", 0.334, 0.2659, 0.743], ["N", 0.8262, 0.8173, 0.615], ["N", 0.1176, 0.1777, 0.1721], ["N", 0.4361, 0.8041, 0.8017], ["Al", 0.6415, 0.8726, 0.9944], ["Al", 0.5024, 0.0887, 0.8951], ["Al", 0.4659, 0.7701, 0.1524], ["Al", 0.3519, 0.167, 0.2894], ["Al", 0.9813, 0.1228, 0.2307], ["N", 0.8203, 0.0503, 0.7236], ["N", 0.1488, 0.4052, 0.0355], ["N", 0.3684, 0.4036, 0.417], ["Si", 0.2486, 0.1026, 0.9021], ["Al", 0.742, 0.501, 0.4649], ["N", 0.8134, 0.8472, 0.3491], ["N", 0.9913, 0.875, 0.1039], ["Si", 0.2135, 0.0735, 0.1109], ["Si", 0.8408, 0.2913, 0.3762], ["N", 0.4368, 0.4106, 0.9982], ["N", 0.9341, 0.4864, 0.0863], ["N", 0.4707, 0.6215, 0.41], ["Al", 0.9203, 0.15, 0.597], ["Al", 0.5796, 0.5727, 0.1648], ["N", 0.3705, 0.7885, 0.5354], ["N", 0.0509, 0.8573, 0.8143], ["N", 0.3654, 0.0162, 0.8683], ["N", 0.4937, 0.8899, 0.0523], ["Al", 0.1335, 0.075, 0.4215], ["Al", 0.2181, 0.4548, 0.9039], ["N", 0.3267, 0.2128, 0.5974], ["Al", 0.5028, 0.029, 0.1351], ["N", 0.8268, 0.439, 0.8816], ["N", 0.8115, 0.4314, 0.3361], ["N", 0.6272, 0.9888, 0.8608], ["Si", 0.2963, 0.9322, 0.2658], ["N", 0.5515, 0.454, 0.2565], ["N", 0.0484, 0.6687, 0.9529], ["Si", 0.5854, 0.6973, 0.3768], ["N", 0.0813, 0.4512, 0.2978], ["Al", 0.1317, 0.2547, 0.039], ["Si", 0.0649, 0.8969, 0.2286], ["N", 0.9795, 0.6502, 0.4552], ["Si", 0.3797, 0.5341, 0.0535], ["Si", 0.0176, 0.7227, 0.8277], ["N", 0.1463, 0.6408, 0.14], ["N", 0.0404, 0.4486, 0.5777], ["Si", 0.8639, 0.9374, 0.0786], ["N", 0.2148, 0.6396, 0.4299], ["N", 0.2385, 0.9699, 0.6635], ["Al", 0.4579, 0.1179, 0.5531], ["Al", 0.9264, 0.489, 0.2415], ["Si", 0.0707, 0.5244, 0.7024], ["N", 0.8475, 0.0368, 0.5109], ["Al", 0.9971, 0.4224, 0.9603], ["N", 0.0198, 0.0044, 0.3231], ["N", 0.476, 0.2279, 0.8058], ["Al", 0.4752, 0.4266, 0.8541], ["Al", 0.9509, 0.7243, 0.5971], ["N", 0.9569, 0.242, 0.3188], ["N", 0.0684, 0.8239, 0.5545], ["N", 0.762, 0.1803, 0.9126], ["N", 0.4805, 0.6381, 0.0616], ["N", 0.5277, 0.1559, 0.034], ["Si", 0.5828, 0.2354, 0.7173], ["N", 0.2011, 0.1903, 0.7892], ["Al", 0.9037, 0.9506, 0.4051], ["Al", 0.8224, 0.2943, 0.8248], ["N", 0.7091, 0.2328, 0.3316], ["Al", 0.8945, 0.1411, 0.9962], ["Al", 0.7054, 0.7712, 0.5346], ["Si", 0.0989, 0.7423, 0.4424], ["Al", 0.371, 0.932, 0.7339], ["Si", 0.3528, 0.6584, 0.4869], ["N", 0.8567, 0.0807, 0.1465], ["N", 0.6989, 0.582, 0.0645], ["Al", 0.4088, 0.2688, 0.0614], ["N", 0.7495, 0.8553, 0.1091], ["N", 0.3876, 0.289, 0.2093], ["Si", 0.8247, 0.957, 0.6218], ["Al", 0.6772, 0.8789, 0.2787], ["Al", 0.7889, 0.46, 0.0321], ["N", 0.7162, 0.648, 0.4353], ["Al", 0.6612, 0.2317, 0.0182], ["Al", 0.8629, 0.7033, 0.3592], ["Al", 0.5854, 0.25, 0.4306], ["N", 0.3344, 0.4166, 0.7792], ["Si", 0.1902, 0.681, 0.0032], ["N", 0.9967, 0.2518, 0.9484], ["Al", 0.1032, 0.2911, 0.3004], ["N", 0.8849, 0.6473, 0.2194], ["Al", 0.992, 0.6421, 0.0999], ["Si", 0.7657, 0.0421, 0.8548], ["Al", 0.3763, 0.8603, 0.9417], ["Al", 0.727, 0.113, 0.2348], ["Al", 0.1745, 0.4884, 0.1671], ["N", 0.6166, 0.0137, 0.2367], ["N", 0.2161, 0.2184, 0.3836], ["N", 0.3288, 0.5132, 0.192], ["Al", 0.594, 0.8446, 0.7879], ["N", 0.6842, 0.3259, 0.7435], ["Al", 0.1981, 0.1205, 0.6458], ["N", 0.5914, 0.8344, 0.4331], ["N", 0.1052, 0.7893, 0.3113], ["N", 0.2611, 0.9839, 0.3984], ["N", 0.9775, 0.6376, 0.7233], ["N", 0.1844, 0.9504, 0.1796], ["N", 0.2354, 0.8119, 0.9799], ["Si", 0.3277, 0.2721, 0.4612], ["Al", 0.061, 0.2751, 0.8045], ["Al", 0.4969, 0.6672, 0.7206], ["N", 0.5941, 0.192, 0.5862], ["Al", 0.0999, 0.8943, 0.9705], ["Al", 0.1017, 0.9053, 0.6772], ["Si", 0.3074, 0.5212, 0.6867], ["N", 0.6605, 0.7608, 0.8932], ["Al", 0.7263, 0.4836, 0.7681], ["Si", 0.4086, 0.4156, 0.2677], ["N", 0.1468, 0.04, 0.9783], ["N", 0.6172, 0.3999, 0.4869], ["N", 0.8479, 0.2809, 0.5207], ["Al", 0.2281, 0.7008, 0.262], ["N", 0.3508, 0.7991, 0.2505], ["Al", 0.0872, 0.5246, 0.4428], ["N", 0.084, 0.4332, 0.819], ["N", 0.6088, 0.723, 0.2354], ["N", 0.9352, 0.275, 0.7117], ["N", 0.4142, 0.5706, 0.6087], ["N", 0.1928, 0.5892, 0.6772], ["N", 0.5886, 0.7726, 0.6435], ["Al", 0.7116, 0.3321, 0.5901], ["N", 0.7228, 0.3358, 0.1028], ["N", 0.2807, 0.1923, 0.011], ["Al", 0.2989, 0.9212, 0.5276], ["N", 0.0702, 0.1041, 0.5665], ["Si", 0.9182, 0.3806, 0.6068], ["Si", 0.5025, 0.8467, 0.5471], ["N", 0.2833, 0.5818, 0.9561], ["N", 0.3578, 0.0489, 0.1921], ["N", 0.8633, 0.9912, 0.9464], ["N", 0.4545, 0.9736, 0.5994], ["N", 0.4453, 0.1842, 0.4143], ["Al", 0.7578, 0.703, 0.1454], ["Al", 0.6043, 0.6333, 0.948], ["Al", 0.6816, 0.3712, 0.2448], ["Al", 0.4864, 0.4834, 0.4788]]}, "structure_after_r2scan": {"lattice_angstrom": [[11.676, 0.158, 0.141], [0.158, 12.038, 0.011], [0.141, 0.011, 11.951]], "sites_fractional": [["N", 0.7927, 0.4717, 0.6201], ["N", 0.5745, 0.556, 0.8094], ["Al", 0.334, 0.261, 0.7416], ["N", 0.8245, 0.8239, 0.6152], ["N", 0.1193, 0.1792, 0.1726], ["N", 0.4394, 0.8047, 0.7999], ["Al", 0.6465, 0.8722, 0.9919], ["Al", 0.5034, 0.0809, 0.8937], ["Al", 0.4649, 0.7705, 0.1508], ["Al", 0.3581, 0.1682, 0.2878], ["Al", 0.9805, 0.1255, 0.2294], ["N", 0.8303, 0.0525, 0.7243], ["N", 0.1514, 0.4048, 0.0346], ["N", 0.3676, 0.4019, 0.4146], ["Si", 0.2483, 0.1006, 0.9029], ["Al", 0.7389, 0.5032, 0.4653], ["N", 0.8071, 0.8464, 0.3616], ["N", 0.993, 0.8765, 0.1058], ["Si", 0.2155, 0.0727, 0.1127], ["Si", 0.8396, 0.2922, 0.3792], ["N", 0.448, 0.4062, 0.9931], ["N", 0.9328, 0.4832, 0.0879], ["N", 0.4689, 0.6243, 0.4074], ["Al", 0.9169, 0.152, 0.5987], ["Al", 0.5797, 0.575, 0.1663], ["N", 0.3669, 0.7909, 0.5391], ["N", 0.0511, 0.8488, 0.8224], ["N", 0.365, 0.0098, 0.8707], ["N", 0.4948, 0.8889, 0.0519], ["Al", 0.1306, 0.0809, 0.4194], ["Al", 0.2186, 0.4541, 0.9015], ["N", 0.3227, 0.2132, 0.5954], ["Al", 0.5039, 0.0275, 0.1328], ["N", 0.8215, 0.4383, 0.8821], ["N", 0.8101, 0.4309, 0.337], ["N", 0.6332, 0.9842, 0.8586], ["Si", 0.2955, 0.9334, 0.2686], ["N", 0.5528, 0.4565, 0.2572], ["N", 0.0508, 0.6591, 0.9545], ["Si", 0.5845, 0.6985, 0.3749], ["N", 0.0815, 0.451, 0.2981], ["Al", 0.1331, 0.2563, 0.0404], ["Si", 0.0632, 0.8986, 0.2301], ["N", 0.9783, 0.6525, 0.4597], ["Si", 0.3851, 0.5294, 0.0507], ["Si", 0.0176, 0.7162, 0.833], ["N", 0.1479, 0.6398, 0.1416], ["N", 0.0387, 0.4488, 0.5784], ["Si", 0.8645, 0.9396, 0.0795], ["N", 0.215, 0.6414, 0.4286], ["N", 0.2342, 0.9704, 0.6684], ["Al", 0.4595, 0.1191, 0.5533], ["Al", 0.9256, 0.4875, 0.2425], ["Si", 0.0681, 0.5209, 0.7038], ["N", 0.8405, 0.0423, 0.5112], ["Al", 0.9978, 0.4199, 0.9617], ["N", 0.0144, 0.007, 0.3222], ["N", 0.4713, 0.2038, 0.7988], ["Al", 0.4824, 0.4367, 0.8494], ["Al", 0.949, 0.7249, 0.6029], ["N", 0.9582, 0.2428, 0.3196], ["N", 0.0724, 0.8177, 0.563], ["N", 0.7616, 0.1803, 0.9096], ["N", 0.479, 0.6376, 0.0621], ["N", 0.53, 0.1507, 0.0307], ["Si", 0.5824, 0.2292, 0.7184], ["N", 0.1994, 0.1873, 0.79], ["Al", 0.8954, 0.956, 0.4034], ["Al", 0.8157, 0.297, 0.8251], ["N", 0.7095, 0.235, 0.3316], ["Al", 0.8955, 0.1418, 0.9954], ["Al", 0.7115, 0.7833, 0.5195], ["Si", 0.0973, 0.7428, 0.4453], ["Al", 0.3723, 0.9327, 0.7345], ["Si", 0.3514, 0.6634, 0.4882], ["N", 0.8558, 0.0832, 0.145], ["N", 0.7013, 0.5842, 0.0645], ["Al", 0.4105, 0.2663, 0.0567], ["N", 0.7505, 0.8564, 0.1108], ["N", 0.3969, 0.2866, 0.2057], ["Si", 0.8259, 0.9614, 0.6218], ["Al", 0.6736, 0.8807, 0.2792], ["Al", 0.7865, 0.4579, 0.0332], ["N", 0.7166, 0.6495, 0.4332], ["Al", 0.6579, 0.2341, 0.0155], ["Al", 0.8643, 0.7029, 0.3597], ["Al", 0.5864, 0.2539, 0.4336], ["N", 0.3429, 0.4127, 0.7749], ["Si", 0.1934, 0.6772, 0.0038], ["N", 0.9976, 0.2528, 0.9518], ["Al", 0.1045, 0.2911, 0.2988], ["N", 0.8851, 0.6472, 0.2201], ["Al", 0.9926, 0.6345, 0.0999], ["Si", 0.7705, 0.0421, 0.8544], ["Al", 0.3774, 0.8594, 0.9411], ["Al", 0.7224, 0.1181, 0.2317], ["Al", 0.176, 0.4874, 0.1661], ["N", 0.6157, 0.0169, 0.2373], ["N", 0.2194, 0.2189, 0.3789], ["N", 0.331, 0.5071, 0.1874], ["Al", 0.6023, 0.8406, 0.785], ["N", 0.6688, 0.3317, 0.7485], ["Al", 0.1924, 0.1207, 0.6458], ["N", 0.5845, 0.8352, 0.4268], ["N", 0.0994, 0.7917, 0.3147], ["N", 0.2585, 0.9842, 0.4004], ["N", 0.9731, 0.6363, 0.7286], ["N", 0.1843, 0.9514, 0.1816], ["N", 0.2372, 0.8063, 0.9821], ["Si", 0.327, 0.2712, 0.4597], ["Al", 0.0586, 0.2743, 0.8058], ["Al", 0.4974, 0.6725, 0.7155], ["N", 0.5965, 0.1958, 0.5852], ["Al", 0.1014, 0.8933, 0.9753], ["Al", 0.1075, 0.8902, 0.6869], ["Si", 0.3114, 0.5177, 0.6843], ["N", 0.6684, 0.7599, 0.8939], ["Al", 0.7248, 0.4893, 0.7687], ["Si", 0.4111, 0.412, 0.2644], ["N", 0.1482, 0.0373, 0.982], ["N", 0.6145, 0.403, 0.4878], ["N", 0.8447, 0.2837, 0.5232], ["Al", 0.226, 0.7032, 0.2631], ["N", 0.3492, 0.7995, 0.252], ["Al", 0.0861, 0.5254, 0.4428], ["N", 0.0841, 0.4302, 0.8189], ["N", 0.6091, 0.7227, 0.2332], ["N", 0.9317, 0.2769, 0.7134], ["N", 0.4161, 0.5745, 0.6067], ["N", 0.192, 0.5838, 0.6789], ["N", 0.5931, 0.7751, 0.6377], ["Al", 0.7039, 0.3386, 0.5942], ["N", 0.7228, 0.3317, 0.1021], ["N", 0.2819, 0.1902, 0.0088], ["Al", 0.296, 0.925, 0.5299], ["N", 0.0685, 0.1151, 0.5608], ["Si", 0.9156, 0.3801, 0.6079], ["Si", 0.5011, 0.8472, 0.5466], ["N", 0.288, 0.5763, 0.9529], ["N", 0.3566, 0.0495, 0.1929], ["N", 0.8669, 0.9924, 0.9476], ["N", 0.4523, 0.975, 0.5967], ["N", 0.449, 0.1846, 0.4139], ["Al", 0.7574, 0.7034, 0.1451], ["Al", 0.6067, 0.6367, 0.9481], ["Al", 0.6835, 0.3708, 0.2448], ["Al", 0.4832, 0.4854, 0.4713]]}, "notes_on_the_results": {"why_null": "Values of dielectric_dependent_pbe0_with_vibrations that aren't known to be sound are left out."}, "run_times": ["r²SCAN and HSE06 on the channel's crystal in our DFT code (4 atoms): 11 s on 16 vCPUs (Intel Xeon).", "melt and quench of the insulator on the channel with PET-MAD, 10 runs (321 atoms): 716 to 3,220 s each on 16 vCPUs (AMD EPYC, Intel Xeon).", "r²SCAN relaxation of the stack in our DFT code, 10 runs (411 atoms): 316 to 1,146 s each on 16 vCPUs (Intel Xeon).", "melt, quench and vibrations of the glass with PET-MAD, on its energy's gradient, 6 runs (147 atoms): 5,078 to 6,105 s each on 4 vCPUs (AMD EPYC).", "r²SCAN relaxation of the glass in our DFT code, 6 runs (147 atoms): 90 to 313 s each on 16 vCPUs (AMD EPYC, Intel Xeon).", "levels of the glass in our DFT code, once with HSE06 and twice with dielectric-dependent PBE0, 6 runs (147 atoms): 158 to 411 s each on 16 vCPUs (AMD EPYC, Intel Xeon)."]}